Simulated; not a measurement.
{"formula": "Ni4Rh3Ir", "space_group": "C2/m", "property": "magnetocrystalline anisotropy and orbital moments", "method": {"name": "r²SCAN with spin–orbit coupling, in the projected form, by second variation, summed by tetrahedra, without the spins' canting", "program": "dft", "known_error": "On 20 ferromagnetic metals in our tests, given their measured structures and orders, it had the measured easy direction for 16 and the anisotropy constant within a factor of two for 10, but another order can reverse its sign. r²SCAN has no unique form for spins that can tilt. On 60 random magnets with small cells, in the DFT code but with smearing, older PAW data and coarser k-meshes, the spin–orbit part in its multicollinear form, which we trust less, differed from the projected form's by a median of 21%, and had the other sign for 6."}, "notes": ["The anisotropy field is 2K/M, the magnetic hardness is √(K/μ₀M²), and the bound on the energy product is for a coercivity as large as that field.", "With so heavy an element, second variation can be a third off a self-consistent result.", "The anisotropy is for 0 K, and includes the dipolar energy. We haven't tested the orbital moments against measurements.", "An element's sites are numbered as they come in the structure.", "The remaining notes are on the crystal's structure and ground state.", "The magnetic orders were compared without spin–orbit coupling, which is strong on Rh and Ir, and can change which is lowest.", "r²SCAN can give a metal moments that are too large, or that the real one lacks, and can choose the wrong order."], "caution": "The crystal's structure or ground state is in some doubt; see the notes after the results.", "structure": {"cell": {"a": 8.173, "b": 3.708, "c": 7.405, "beta": 116.95}, "sites": [["Ni", "4i", 0.2497, 0, 0.3758], ["Ni", "4i", 0.2503, 0, 0.8744], ["Rh", "2a", 0, 0, 0], ["Rh", "4i", 0.4977, 0, 0.2493], ["Ir", "2c", 0, 0, 0.5]], "relaxed_in": "r²SCAN", "starting_structure": "a calculated one from the Alexandria database"}, "values": {"anisotropy_constant_MJ_per_m3": 12.6, "anisotropy_energy_meV_per_magnetic_atom": 0.98, "easy_axis": "[1 0 0.48]", "hard_axis": "[0.02 0 1]", "direction_is_clear_of_the_k_point_error": true, "anisotropy_field_T": 38, "magnetic_hardness_parameter": 4.83, "bound_on_the_energy_product_kJ_per_m3": 135, "spin_magnetisation_T": 0.82, "orbital_moments_μB": {"spins along [1 0 0.48]": {"Ni1": 0.067, "Ni2": 0.067, "Rh1": 0.063, "Rh2": 0.099, "Ir": 0.085}, "spins along b": {"Ni1": 0.049, "Ni2": 0.05, "Rh1": 0.069, "Rh2": 0.082, "Ir": 0.134}}}, "ground_state": {"method": "r²SCAN", "program": "dft", "energy_above_hull_meV_per_atom": 62, "magnetic_order": "ferromagnetic", "kind_of_order_is_decided_in_this_method": false}, "notes_on_the_results": {"notes": ["Spin–orbit coupling is added to the collinear state by second variation. In r²SCAN the spin moments within atomic spheres are Ni1 0.96, Ni2 0.99, Rh1 0.93, Rh2 0.88, Ir 0.81 μB. The magnetic atoms are taken to be those of Ni1, Ni2, Rh1, Rh2 and Ir.", "The easiest direction is [1 0 0.48]. Spins along b cost 0.98 meV per magnetic atom more, and along [0.02 0 1], the hardest, 1.07. The barrier between the first two is K = 12.56 MJ/m³, to within about 0.26 from the k-points and how they are summed.", "In meV per magnetic atom, the energy along b less that along [1 0 0.48] is made of +0.95 from spin–orbit coupling in second variation with smearing, +0.03 from removing the smearing and +0.00 from the dipolar fields between the atoms (without a sample's shape). Half the change in each element's spin–orbit energy is Ni −0.23, Rh +0.53, Ir +0.60. That splits what two elements cause together equally between them, and would add up to the first part if second order were exact.", "Orbital moments are means over a site's atoms, projected on orthogonalised (Löwdin) atomic orbitals, in second variation, and positive where parallel to the atom's spin.", "The dipolar part is summed over the spin density of the run without spin–orbit coupling. It leaves out each atom's field on itself, taking an atom to be all the points that lie nearest to it.", "In its projected form, r²SCAN sees the spin density only along the direction that is being tested, so a tilt of the spins away from that direction has no exchange field. Symmetry lets the spins cant when they lie along some of these directions. The projected form leaves out the energy of that canting, which can exceed the whole anisotropy, and reverse its sign.", "The finest k-mesh has 3,600 points. The directions' energies are summed on it by tetrahedra, which have no smearing but converge more slowly with the k-mesh. The density, the spin and orbital moments and the elements' shares have a Gaussian smearing of 0.1 eV. The PAW data and the cutoff, of 627 eV, are the defaults of the DFT code.", "The remaining notes are on the crystal's structure and ground state.", "The magnetic order is undecided, since the lowest states are too close to rank with confidence."]}, "run_times": {"this_property": ["r²SCAN single point (8 atoms, 450 k-points, spin-polarised): 25 s on 8 vCPUs (Intel Xeon).", "NumPy and SciPy, dipolar sum over the spin density: 2 s on 8 vCPUs (Intel Xeon).", "r²SCAN single point with force-theorem magnetic anisotropy, continued from the converged state (8 atoms, 450 k-points, 3,600-point k-mesh for the non-self-consistent bands, spin-polarised): 3.9 min on 8 vCPUs (Intel Xeon).", "Together these used 35 vCPU-minutes."]}}